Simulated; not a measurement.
{"formula": "NiRh3Se8", "space_group": "C2/m", "property": "plasma frequency and Fermi velocity", "method": {"name": "r²SCAN+rVV10", "program": "The DFT code and BoltzTraP2 26.3.1", "known_error": "In our tests on 28 metals, its plasma frequencies missed the measured ones by 13% in the median and were mostly too high, most of all in the magnets Fe and FeSn, at 1.7 and 2.6 times the measured."}, "notes": ["BoltzTraP2 interpolated the bands from 694 irreducible k-points. The sums over the Fermi surface are at 300 K, without spin–orbit coupling. The plasma frequency is Drude's, unscreened. All electrons are taken to have one mean free path λ, which isn't calculated. Correlations that make electrons heavier are left out."], "values": {"plasma_frequency_eV": 3.56, "rms_fermi_velocity_1e5_m_per_s": 4.46, "resistivity_times_mean_free_path_1e-16_ohm_m2": 18.6, "lowest_plasma_frequency_eV": 2.95, "highest_plasma_frequency_eV": 3.88, "resistivity_times_mean_free_path_along_best_axis_1e-16_ohm_m2": 15.9, "resistivity_times_mean_free_path_along_worst_axis_1e-16_ohm_m2": 24.4}, "structure": {"cell": {"a": 10.038, "b": 7.265, "c": 8.044, "beta": 128.76}, "sites": [["Ni", "2a", 0, 0, 0], ["Rh", "2b", 0, 0.5, 0], ["Rh", "4f", 0.25, 0.25, 0.5], ["Se", "4i", 0.0352, 0, 0.3238], ["Se", "4i", 0.4647, 0, 0.6664], ["Se", "8j", 0.2063, 0.2431, 0.1624]], "relaxed_in": "r²SCAN+rVV10", "starting_structure": "a calculated one from the Alexandria database"}, "ground_state": {"method": "r²SCAN+rVV10", "program": "dft", "energy_above_hull_meV_per_atom": 51, "magnetic_order": "none"}, "notes_on_the_results": {"notes": ["The plasma frequency is 3.88 eV at 19° from the normal to the ab plane, 3.77 along b and 2.95 at 19° from a, with a root mean square of 3.56. On their own k-mesh, these sums have 0.46 states per eV and atom at the Fermi level.", "The resistivity times λ is 15.9 × 10⁻¹⁶ Ω m² at 16° from the normal to the ab plane, 17.4 along b and 24.4 at 16° from a, with a harmonic mean of 18.6."]}, "run_times": {"this_property": ["r²SCAN+rVV10 single point with band energies, 5 runs (12 atoms, 192 k-points): from 10 s (bands at 97 k-points) to 23 s (bands at 694 k-points) on 16 vCPUs (AMD EPYC), summing to 82 s.", "BoltzTraP2, band interpolation and Boltzmann transport, 3 runs (12 atoms): from 4 s (5 bands, 97 irreducible k-points) to 10 s (6 bands, 694 irreducible k-points) on 4 vCPUs, summing to 18 s.", "Together these used 23 vCPU-minutes."]}}